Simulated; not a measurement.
{"formula": "SrMg5Au3", "space_group": "Cmcm", "property": "optical response and colour of a metal", "method": {"name": "r²SCAN", "program": "dft", "known_error": "In our tests on 21 metals, its reflectance near 633 nm missed the measured one by 4 percentage points in the median, but by 19 to 28 in copper, TiN and AuAl₂, and in an earlier test by 38 in VN."}, "notes": ["The spectrum is that of independent particles, without local fields or spin–orbit coupling. The free electrons' damping isn't calculated, but taken as 0.1 eV. The transitions between bands are smeared by 0.1 eV, and their lifetimes, which would smooth peaks and dips, are left out.", "A reflectance is a flat surface's at normal incidence, and the colour is that of its mirror reflection in daylight. They and ε are means over polarisations. The film is free-standing and has that mean ε, and the sunlight is AM1.5G. The sphere is far smaller than the wavelength, and a value for a range is a mean over photon energy.", "r²SCAN puts the filled d bands of Au too high, so any transitions from them begin too low, in a true metal by some tenths of an eV.", "The lowest plasmon is taken as the first energy at which ε₁ rises through zero with an ε₂ under 2, or under 5 if that zero is sharp. The strongest peak of energy loss can lie far higher. Over 8 eV ε₁ often grazes zero, so the plasmon can be many eV wide, and another zero could have counted. Its energy hasn't been tested against measurement."], "values": {"unscreened_plasma_energy_of_free_electrons_eV": 4.83, "least_unscreened_plasma_energy_over_polarisations_eV": 3.68, "polarisation_of_plasmon_and_onset": "along a", "lowest_plasmon_eV": 8.26, "interband_onset_eV": null, "reflectance_percent": {"450 nm": 67, "550 nm": 73, "633 nm": 75, "650 nm": 75}, "permittivity_at_633_nm": {"ε1": -15, "ε2": 12}, "interband_ε2": {"0.5 eV": 102, "0.75 eV": 55, "1 eV": 33, "1.25 eV": 24, "1.5 eV": 17, "2 eV": 11, "3 eV": 5.2, "5 eV": 3.6}, "plasmonic_quality_−ε1/ε2_at_633_nm": 1.2, "colour_CIELAB": {"L*": 88, "a*": 0, "b*": 4, "C*": 4}, "sunlight_absorbed_by_an_opaque_piece_percent": 24, "daylight_through_a_10_nm_film_percent": 35, "width_of_hyperbolic_range_eV": 0.0, "absorption_of_a_small_sphere_in_water_um2_per_um3": {"400 to 700 nm": 22, "700 to 1350 nm": 3.5}, "mean_interband_ε2_from_800_to_2500_nm": 40}, "structure": {"cell": {"a": 4.308, "b": 14.372, "c": 13.331}, "sites": [["Sr", "4c", 0, 0.1625, 0.25], ["Mg", "4a", 0, 0, 0], ["Mg", "8f", 0, 0.1986, 0.5599], ["Mg", "8f", 0, 0.4424, 0.1434], ["Au", "4c", 0, 0.8775, 0.25], ["Au", "8f", 0, 0.3842, 0.5525]], "relaxed_in": "r²SCAN", "starting_structure": "a calculated one from the Alexandria database"}, "ground_state": {"method": "r²SCAN", "program": "dft", "energy_above_hull_meV_per_atom": 55, "magnetic_order": "none"}, "notes_on_the_results": {"notes": ["The free electrons' plasma energy is 4.83 eV (5.5 along a, 3.7 along b and 5.1 along c). The plasmon is given for light polarised along a, where the crystal conducts best. With the transitions between bands, the lowest plasmon lies at 8.26 eV, where that polarisation's ε₁ rises through zero and ε₂, with the free electrons' part, is 1.3.", "Up to 8 eV, the mean ε₂ of the transitions between bands has a local peak of 3.6 at 5.0 eV. For light polarised along a, the ε₂ of the transitions between bands is already over 1 at 0.3 eV, the lowest energy that is looked at, so no onset is given. A clear window, in which it stays under 1 just above the plasmon, is looked for only where the plasmon lies under 5 eV.", "At 633 nm, depending on the polarisation, it reflects 80% along a, 70% along b and 74% along c, a contrast of 10 points.", "Between 0.5 and 5 eV, a small sphere of it in water absorbs with its most prominent peak at 3.87 eV, where its cross-section for each volume is 145 μm² per μm³ and ε is −2.9 + 2.4i for the polarisation that absorbs most. The sphere's plasmon needs ε₁ near −3.5 and a small ε₂."]}, "run_times": {"this_property": ["r²SCAN single point with independent-particle optics (18 atoms, 180 k-points, 90-point k-mesh for the optics, 247 bands, k·p interpolation between the k-points): 1.8 min on 16 vCPUs (Intel Xeon)."]}}